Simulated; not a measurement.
{"formula": "Ca4SmO(BO3)3", "space_group": "Cm", "property": "orbital make-up of the electronic states", "method": {"name": "r²SCAN, with Löwdin's projections of the states", "program": "our DFT code", "known_error": "In our tests on 61 crystals, our DFT code and VASP agreed within 0.05 eV on a centre and 1 point on a share nine times in ten, but another choice of orbitals often changes a share by 10 to 60% of itself, and typically moves a centre by 0.1 eV, or by 0.3 for an early metal's d and 0.7 for a metal's p."}, "notes": ["Our DFT code projects the states on free atoms' orbitals, made orthogonal by Löwdin's method, and our own script averages over energy, so counts and shares are approximate.", "A shell's centre is the mean energy of the middle 80% of its filled states, over all its element's atoms, and its marks are the means around their 10% and 90% points. Its count includes its share of the bonds, so a formally empty shell has one too.", "What a shell has below the lowest energy that is counted, as in the 2s bands of N, O and F, is left out, so its count can be short.", "Energies are from the valence-band top, and states are counted down to −12 eV. A shell may have gaps between its marks, so its centre is a mean and needn't be a level. Weight in a distant band can pull a mark far out, and the centre too.", "The shares of the highest filled and the lowest empty state are means over any states that are degenerate with them. Those within 0.3 eV can differ, since a flatter band nearby can outweigh that state.", "The empty d shell of Ca is projected on for the shares, and not for the counts.", "The d shells of Ca and Sm are wide enough to take in part of the neighbours' states, so their weight in the filled states can be too high.", "The remaining notes are on the crystal's structure and ground state.", "Sm is calculated as trivalent, with its 4f electrons held in the core, so their moment and levels are left out. Its PAW file is pslibrary's, regenerated with an added f projector that was set by agreement with VASP.", "Sm's empty 4f level may really lie below the conduction band, and narrow the gap.", "The gap in r²SCAN is usually too narrow, unless a real 4f level lies inside it."], "caution": "Some of these results are doubtful; see the notes after them.", "values": {"filled_shells": {"Sm 5d": {"electrons_per_atom": 1.2, "centre_eV": -2.28, "lower_mark_eV": -4.8, "upper_mark_eV": -0.9}, "B 2p": {"electrons_per_atom": 1.1, "centre_eV": -4.14, "lower_mark_eV": -4.6, "upper_mark_eV": -3.3}, "O 2p": {"electrons_per_atom": 5.1, "centre_eV": -2.3, "lower_mark_eV": -5.0, "upper_mark_eV": -0.5}}, "shares_within_0.3_eV_of_the_valence_band_top_percent": {"O 2p": 95, "Ca 3d": 3, "the rest": 2}, "shares_within_0.3_eV_of_the_conduction_band_bottom_percent": {"Ca 3d": 28, "Sm 5d": 24, "O 2p": 6, "B 2p": 2, "the rest": 40}, "shares_of_the_highest_filled_state_percent": {"O 2p": 96, "Ca 3d": 2, "the rest": 1}, "shares_of_the_lowest_empty_state_percent": {"Ca 3d": 19, "Sm 5d": 2, "O 2p": 2, "B 2p": 1, "the rest": 76}}, "structure": {"cell": {"a": 8.093, "b": 15.981, "c": 3.574, "beta": 101.35}, "sites": [["Ca", "4b", 0, 0.1129, 0], ["Ca", "4b", 0.1242, 0.3176, 0.331], ["Sm", "2a", 0.3578, 0, 0.6705], ["B", "2a", 0.7355, 0, 0.3736], ["B", "4b", 0.3106, 0.1944, 0.7558], ["O", "2a", 0.1822, 0, 0.0901], ["O", "2a", 0.5618, 0, 0.2762], ["O", "4b", 0.1543, 0.1708, 0.5578], ["O", "4b", 0.3215, 0.4252, 0.4222], ["O", "4b", 0.3273, 0.269, 0.9502], ["O", "4b", 0.4496, 0.1437, 0.7547]], "relaxed_in": "r²SCAN", "starting_structure": "a measured one from the Crystallography Open Database"}, "ground_state": {"method": "r²SCAN", "program": "our DFT code", "energy_above_hull_meV_per_atom": 0, "magnetic_order_without_4f_moments": "none"}, "notes_on_the_results": {"notes": ["The rest of the states lies in shells that aren't named, such as most elements' outer s, or in no orbital, as between the atoms. At the conduction-band bottom it is so large that the named shells are a poor description. Most metals' empty p shells aren't projected on, so their neighbours' counts and shares take in part of that weight."]}, "run_times": {"this_property": ["Our DFT code, r²SCAN single point with density of states, 2 runs (18 atoms, 112 k-points, 1,024-point k-mesh for the density of states): 57 to 64 s each on 16 vCPUs (AMD EPYC).", "Of these, the runs added for the analysis of the shells (methods run: r²SCAN) used 15 vCPU-minutes.", "Of these, the runs added for the analysis of the band edges (methods run: r²SCAN) used 17 vCPU-minutes.", "A calculation may also rest on runs that weren't added for it."]}}